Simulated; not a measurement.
{"formula": "Ti3N2", "space_group": "P-3m1", "property": "band gap", "method": {"name": "HSE06, without phonons or spin–orbit coupling", "program": "dft", "known_error": "In our tests HSE06 left no gap in two magnets that are measured to have one of about 1 eV or more."}, "notes": ["The calculation keeps the crystal's symmetry, so it could miss a gap that needs orbitals or charges to order, or atoms to pair."], "caution": "Some of these results are doubtful; see the notes after them.", "structure": {"cell": {"a": 3.011, "c": 7.171}, "sites": [["Ti", "1a", 0, 0, 0], ["Ti", "2d", "1/3", "2/3", 0.326], ["N", "2d", "1/3", "2/3", 0.8268]], "relaxed_in": "r²SCAN", "starting_structure": "a calculated one from the Alexandria database"}, "values": {"band_gap_eV": 0.0, "sizes_of_the_largest_moments_within_atomic_spheres_μB": {"Ti": 0.48}}, "ground_state": {"method": "r²SCAN", "program": "dft", "energy_above_hull_meV_per_atom": 86, "band_gap_eV": 0.0, "magnetic_order": "ferromagnetic", "kind_of_order_is_decided_in_this_method": false}, "notes_on_the_results": {"notes": ["Neither spin has a gap at the Fermi level in HSE06.", "HSE06's run for the gap ends with other moments than the ground state's: the net moment per formula unit goes from 0.57 to 1.71 μB.", "The remaining notes are on the crystal's structure and ground state.", "Another structure of this formula, one built by analogy with a form of Hf₃N₂, in space group R-3m, lies 76 meV per atom below the crystal.", "The magnetic order is undecided, since a rougher run with opposed spins, which are slight within the atomic spheres, ended near or below parallel spins and wasn't followed up. DFT often gives a metal weak moments that the real one lacks, so this one's may not be real."]}, "run_times": {"this_property": ["HSE06 single point with band energies, 2 runs (5 atoms, 243 k-points, bands at 11 k-points, spin-polarised): 27 to 38 s each on 16 vCPUs (AMD EPYC).", "PBEsol+U single point, 2 runs (5 atoms, 50 k-points, spin-polarised): 5 to 6 s each on 4 vCPUs (AMD EPYC).", "PBEsol+U search for the lowest filling of the orbitals (5 atoms, 50 k-points, spin-polarised, light settings): 4 s on 4 vCPUs (AMD EPYC).", "Together these used 18 vCPU-minutes."]}}